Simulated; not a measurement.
{"formula": "CaMgIn2", "space_group": "P4/mmm", "property": "Bader charges", "method": {"name": "r²SCAN, with Bader's analysis of the density", "program": "our DFT code", "known_error": "In our tests on over 100 crystals, our DFT code's and VASP's mean charges of an element differed by 0.01 e in the median, and by about 0.3 e at most, in perchlorates, where our DFT code's match a calculation with all the electrons."}, "notes": ["A Bader charge is not an oxidation state: in a salt it's usually smaller, and in an alloy it also counts how the atoms share the space.", "Our own script averages the atoms' charges, and gives any maximum of the density on a bond between two like atoms of a non-metal or metalloid to those atoms.", "Electrons between the atoms, as in an electride, count as an atom's unless the density has a maximum there."], "values": {"mean_charges_e": {"Ca": 1.27, "Mg": 1.21, "In": -1.24}, "mean_basin_volumes_Å3": {"Ca": 14.6, "Mg": 10.8, "In": 37.6}}, "structure": {"cell": {"a": 4.732, "c": 4.497}, "sites": [["Ca", "1a", 0, 0, 0], ["Mg", "1c", 0.5, 0.5, 0], ["In", "2e", 0, 0.5, 0.5]], "relaxed_in": "r²SCAN", "starting_structure": "a calculated one from the Alexandria database"}, "ground_state": {"method": "r²SCAN", "program": "our DFT code", "energy_above_hull_meV_per_atom": 75, "magnetic_order": "none"}, "run_times": {"this_property": ["Our DFT code, r²SCAN single point with Bader charges (4 atoms, 1,960 k-points): 32 s on 4 vCPUs (Intel Xeon)."]}}